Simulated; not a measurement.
{"formula": "Mn2FeB2", "space_group": "Cmmm", "property": "optical response and colour of a metal", "method": {"name": "r²SCAN", "program": "dft", "known_error": "In our tests on 21 metals, its reflectance near 633 nm missed the measured one by 4 percentage points in the median, but by 19 to 28 in copper, TiN and AuAl₂, and in an earlier test by 38 in VN."}, "notes": ["The spectrum is that of independent particles, without local fields or spin–orbit coupling. The free electrons' damping isn't calculated, but taken as 0.1 eV. The transitions between bands are smeared by 0.1 eV, and their lifetimes, which would smooth peaks and dips, are left out.", "A reflectance is a flat surface's at normal incidence, and the colour is that of its mirror reflection in daylight. They and ε are means over polarisations. The film is free-standing and has that mean ε, and the sunlight is AM1.5G. The sphere is far smaller than the wavelength, and a value for a range is a mean over photon energy.", "These are the figures of the magnetic order that is given, and can change much with that order. The plasma energy and colour can be far off if the moments are false.", "The lowest plasmon is taken as the first energy at which ε₁ rises through zero with an ε₂ under 2, or under 5 if that zero is sharp.", "The remaining notes are on the crystal's structure and ground state.", "r²SCAN puts the magnetic metals Cr, Fe and Co too low in energy beside many of their compounds, so one that has been made can seem unstable, most of all where that element is among its competing phases.", "r²SCAN can give a metal moments that are too large, or that the real one lacks, and can choose the wrong order."], "structure": {"cell": {"a": 2.926, "b": 10.662, "c": 2.905}, "sites": [["Mn", "4i", 0, 0.1406, 0], ["Fe", "2c", 0.5, 0, 0.5], ["B", "4j", 0, 0.2966, 0.5]], "relaxed_in": "r²SCAN", "starting_structure": "a calculated one from the Open Quantum Materials Database"}, "values": {"unscreened_plasma_energy_of_free_electrons_eV": 4.28, "least_unscreened_plasma_energy_over_polarisations_eV": 3.97, "polarisation_of_plasmon_and_onset": "along c", "lowest_plasmon_eV": null, "interband_onset_eV": null, "reflectance_percent": {"450 nm": 49, "550 nm": 55, "633 nm": 60, "650 nm": 61}, "permittivity_at_633_nm": {"ε1": -5.3, "ε2": 21}, "interband_ε2": {"0.5 eV": 54, "0.75 eV": 49, "1 eV": 44, "1.25 eV": 39, "1.5 eV": 32, "2 eV": 20, "3 eV": 12, "5 eV": 9.1}, "plasmonic_quality_−ε1/ε2_at_633_nm": 0.25, "colour_CIELAB": {"L*": 79, "a*": 1, "b*": 6, "C*": 6}, "sunlight_absorbed_by_an_opaque_piece_percent": 40, "daylight_through_a_10_nm_film_percent": 24, "width_of_hyperbolic_range_eV": 0.0, "absorption_of_a_small_sphere_in_water_um2_per_um3": {"400 to 700 nm": 17, "700 to 1350 nm": 4.1}, "mean_interband_ε2_from_800_to_2500_nm": 43}, "ground_state": {"method": "r²SCAN", "program": "dft", "energy_above_hull_meV_per_atom": 67, "magnetic_order": "ferromagnetic"}, "notes_on_the_results": {"notes": ["The free electrons' plasma energy is 4.28 eV (4.4 along a, 4.0 along b and 4.5 along c). The plasmon is given for light polarised along c, where the crystal conducts best. That polarisation's ε₁ first rises through zero at 0.72 eV, but with an ε₂ of 46 that is too damped to count as a plasmon. That polarisation has no plasmon up to 24 eV.", "For light polarised along c, the ε₂ of the transitions between bands is already over 1 at 0.3 eV, the lowest energy that is looked at, so no onset is given.", "At 633 nm, depending on the polarisation, it reflects 61% along a, 57% along b and 61% along c, a contrast of 4 points.", "The absorption of a small sphere of it in water has no strong, clear peak between 0.5 and 5 eV, but rises to 56 μm² per μm³ by 5 eV. The sphere's plasmon needs ε₁ near −3.5 and a small ε₂.", "From 5.98 eV to 7.24 eV, ε₁ is negative for one polarisation and positive for another, and that is the widest of several such stretches. But to count as hyperbolic it has to be larger in size than ε₂ in both, and no such range is 0.05 eV wide. Within that stretch it comes nearest at 6.36 eV, where ε is 0.44 + 6.1i along a, −2.1 + 5.5i along b and 0.84 + 6.8i along c.", "The remaining notes are on the crystal's structure and ground state.", "Another structure of this formula, one from Alexandria in space group P4/mbm, lies 31 meV per atom below the crystal."]}, "run_times": {"this_property": ["r²SCAN single point with independent-particle optics (5 atoms, 1,944 k-points, 972-point k-mesh for the optics, 63 bands, k·p interpolation between the k-points, spin-polarised): 95 s on 4 vCPUs (AMD EPYC)."]}}